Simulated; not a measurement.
{"formula": "Nb3VSe8", "space_group": "R-3m", "property": "one free layer's structure and bands, and the energy to peel it off the crystal", "method": {"name": "r²SCAN+rVV10", "program": "dft", "known_error": "Layers with moments or a Hubbard U are all but untested against measurement, and in our tests of r²SCAN+rVV10 on others its exfoliation energies lay within the wide scatter of measurements for three crystals and 35% under the one measurement for a fourth, and of gapless layers only graphene has been compared, whose work function it put 0.3 eV too low."}, "notes": ["The layer's values leave out spin–orbit coupling.", "The free layer keeps the order of spins that it has within the crystal, and no other was tried.", "r²SCAN can give a metal moments that the real one lacks, so the layer's may be false, and so may the bands that it has with them.", "The shortest contact between the crystal's layers is Se–Se.", "The layer was relaxed with about 14 Å of vacuum between its images, keeping its symmetry, and wasn't tested for distortions or unstable vibrations. Its cell is converged to about 0.3% by its stress, with any steps made between relaxations in fixed cells.", "The space group and the ground state are the bulk crystal's, as are the sizes of the errors in the later notes, though their warnings about the method hold for the layer too.", "The remaining notes are on the crystal's structure and ground state.", "Without a U, r²SCAN+rVV10 can turn an insulating sulfide or selenide with moments into a metal, as r²SCAN did GaV₄S₈ in our tests, though most such metals had no gap in HSE06 either.", "r²SCAN+rVV10 can give a metal moments that are too large, or that the real one lacks, and can choose the wrong order."], "caution": "Some of these results are doubtful; see the notes after them.", "values": {"exfoliation_energy_meV_per_Å2": 21.8, "exfoliation_energy_meV_per_atom": 76, "exfoliation_energy_from_a_better_stacking_meV_per_Å2": 23.9, "layer_band_gap_eV": 0.0, "layer_states_at_fermi_level_per_eV_per_atom": 0.3, "layer_work_function_eV": 5.27, "layer_magnetic_order": "antiferromagnetic", "layer_thickness_between_outermost_nuclei_Å": 3.3, "layer_strain_when_freed_percent": 0.0, "layer_spacing_in_the_crystal_Å": 6.41, "shortest_contact_between_layers_Å": 3.72}, "structure": {"free_layer": {"layer_group_in_its_standard_setting": "p-3m1", "cell": {"a": 6.965, "b": 12.056, "gamma": 90.0}, "columns": ["element", "x", "y", "height_Å", "moment_within_its_sphere_μB"], "atoms": [["Nb", 0.0, 0.5, 0.0, 0.05], ["Nb", 0.25, 0.25, 0.0, 0.0], ["Nb", 0.25, 0.75, 0.0, 0.0], ["Nb", 0.5, 0.0, 0.0, -0.05], ["Nb", 0.75, 0.25, 0.0, 0.0], ["Nb", 0.75, 0.75, 0.0, 0.0], ["V", 0.0, 0.0, 0.0, -1.73], ["V", 0.5, 0.5, 0.0, 1.73], ["Se", 0.0, 0.6667, -1.651, 0.0], ["Se", 0.5, 0.1667, -1.651, 0.0], ["Se", 0.0, 0.1642, -1.61, 0.01], ["Se", 0.5, 0.6642, -1.61, -0.01], ["Se", 0.2456, 0.9183, -1.607, 0.03], ["Se", 0.2544, 0.4183, -1.607, -0.03], ["Se", 0.7456, 0.4183, -1.607, -0.03], ["Se", 0.7544, 0.9183, -1.607, 0.03], ["Se", 0.2456, 0.0817, 1.607, 0.03], ["Se", 0.2544, 0.5817, 1.607, -0.03], ["Se", 0.7456, 0.5817, 1.607, -0.03], ["Se", 0.7544, 0.0817, 1.607, 0.03], ["Se", 0.0, 0.8358, 1.61, 0.01], ["Se", 0.5, 0.3358, 1.61, -0.01], ["Se", 0.0, 0.3333, 1.651, 0.0], ["Se", 0.5, 0.8333, 1.651, 0.0]], "relaxed_in": "r²SCAN+rVV10"}, "bulk_crystal": {"cell": {"a": 6.963, "c": 19.229}, "sites": [["Nb", "9d", 0.5, 0, 0.5], ["V", "3b", 0, 0, 0.5], ["Se", "6c", 0, 0, 0.2524], ["Se", "18h", 0.164, 0.836, 0.5837]], "relaxed_in": "r²SCAN+rVV10", "starting_structure": "a calculated one from the Alexandria database"}}, "ground_state": {"method": "r²SCAN+rVV10", "program": "dft", "energy_above_hull_meV_per_atom": 37, "magnetic_order": "antiferromagnetic"}, "notes_on_the_results": {"notes": ["By an estimate from runs of rigid layers, the crystal would gain 2.0 meV/Å² by sliding its layers to another stacking.", "The cell given is the layer's magnetic one, with 2 times the area of its chemical cell."]}, "run_times": {"this_property": ["r²SCAN+rVV10 single point, 11 runs (24 atoms, spin-polarised): from 84 s (40 k-points, cell with vacuum) to 3.3 min (440 k-points) on 16 vCPUs, summing to 25 min.", "r²SCAN+rVV10 relaxation in a fixed cell, 3 runs (24 atoms, 40 k-points, spin-polarised, cell with vacuum, 4 steps): 48 to 59 s each on 16 vCPUs (AMD EPYC), summing to 2.6 min.", "r²SCAN+rVV10 single point with band energies (24 atoms, 40 k-points, bands at 67 k-points, spin-polarised, cell with vacuum): 1.7 min on 16 vCPUs (AMD EPYC).", "Together these used 7.7 vCPU-hours."]}}